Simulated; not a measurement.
{"formula": "BaPd2Sn5", "space_group": "Immm", "property": "optical response and colour of a metal", "method": {"name": "r²SCAN", "program": "dft", "known_error": "In our tests on 21 metals, its reflectance near 633 nm missed the measured one by 4 percentage points in the median, but by 19 to 28 in copper, TiN and AuAl₂, and in an earlier test by 38 in VN."}, "notes": ["The spectrum is that of independent particles, without local fields or spin–orbit coupling. The free electrons' damping isn't calculated, but taken as 0.1 eV. The transitions between bands are smeared by 0.1 eV, and their lifetimes, which would smooth peaks and dips, are left out.", "A reflectance is a flat surface's at normal incidence, and the colour is that of its mirror reflection in daylight. They and ε are means over polarisations. The film is free-standing and has that mean ε, and the sunlight is AM1.5G. The sphere is far smaller than the wavelength, and a value for a range is a mean over photon energy.", "The lowest plasmon is taken as the first energy at which ε₁ rises through zero with an ε₂ under 2, or under 5 if that zero is sharp. The strongest peak of energy loss can lie far higher. Over 8 eV ε₁ often grazes zero, so the plasmon can be many eV wide, and another zero could have counted. Its energy hasn't been tested against measurement."], "values": {"unscreened_plasma_energy_of_free_electrons_eV": 4.66, "least_unscreened_plasma_energy_over_polarisations_eV": 3.42, "polarisation_of_plasmon_and_onset": "along c", "lowest_plasmon_eV": 11.73, "interband_onset_eV": null, "reflectance_percent": {"450 nm": 61, "550 nm": 66, "633 nm": 69, "650 nm": 69}, "permittivity_at_633_nm": {"ε1": -12, "ε2": 21}, "interband_ε2": {"0.5 eV": 82, "0.75 eV": 56, "1 eV": 44, "1.25 eV": 29, "1.5 eV": 26, "2 eV": 20, "3 eV": 10, "5 eV": 6.1}, "plasmonic_quality_−ε1/ε2_at_633_nm": 0.58, "colour_CIELAB": {"L*": 85, "a*": 0, "b*": 5, "C*": 5}, "sunlight_absorbed_by_an_opaque_piece_percent": 32, "daylight_through_a_10_nm_film_percent": 24, "width_of_hyperbolic_range_eV": 0.0, "absorption_of_a_small_sphere_in_water_um2_per_um3": {"400 to 700 nm": 18, "700 to 1350 nm": 3.7}, "mean_interband_ε2_from_800_to_2500_nm": 45}, "structure": {"cell": {"a": 4.511, "b": 7.717, "c": 11.967}, "sites": [["Ba", "2a", 0, 0, 0], ["Pd", "4j", 0.5, 0, 0.2789], ["Sn", "2d", 0.5, 0, 0.5], ["Sn", "8l", 0, 0.2032, 0.3446]], "relaxed_in": "r²SCAN", "starting_structure": "a calculated one from the Alexandria database"}, "ground_state": {"method": "r²SCAN", "program": "dft", "energy_above_hull_meV_per_atom": 119, "magnetic_order": "none"}, "notes_on_the_results": {"notes": ["The free electrons' plasma energy is 4.66 eV (4.3 along a, 3.4 along b and 5.9 along c). The plasmon is given for light polarised along c, where the crystal conducts best. With the transitions between bands, the lowest plasmon lies at 11.73 eV, where that polarisation's ε₁ rises through zero and ε₂, with the free electrons' part, is 0.65.", "For light polarised along c, the ε₂ of the transitions between bands is already over 1 at 0.3 eV, the lowest energy that is looked at, so no onset is given. A clear window, in which it stays under 1 just above the plasmon, is looked for only where the plasmon lies under 5 eV.", "At 633 nm, by axis, ε is −9.5 + 25i along a, −10 + 26i along b and −18 + 13i along c. Depending on the polarisation, it reflects 65% along a, 66% along b and 77% along c, a contrast of 12 points.", "The absorption of a small sphere of it in water has no strong, clear peak between 0.5 and 5 eV, but rises to 88 μm² per μm³ by 5 eV. The sphere's plasmon needs ε₁ near −3.5 and a small ε₂.", "From 1.21 eV to 1.58 eV, ε₁ is negative for one polarisation and positive for another. But to count as hyperbolic it has to be larger in size than ε₂ in both, and no such range is 0.05 eV wide. Within that stretch it comes nearest at 1.36 eV, where ε is −8.2 + 29i along a, 3.6 + 33i along b and −34 + 22i along c."]}, "run_times": {"this_property": ["r²SCAN single point with independent-particle optics (8 atoms, 300 k-points, 150-point k-mesh for the optics, 133 bands, k·p interpolation between the k-points): 3.2 min on 4 vCPUs (Intel Xeon)."]}}